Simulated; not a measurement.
{"formula": "LaNiSb3", "space_group": "Pbcm", "property": "Mössbauer parameters", "of": {"nucleus": "121Sb"}, "method": {"name": "r²SCAN", "program": "dft", "known_error": "In our tests its isomer shifts missed 16 measured ones by 0.5 mm/s on average, and its quadrupole couplings missed 83 measured ones of various elements, three of them Sb's, by 10% in the median."}, "notes": ["The parameters are for atoms at rest. Velocities are for the γ ray of 37.13 keV. The coupling is eQVzz, for the ground level's tabulated quadrupole moment Q of −543 mb (Stone, IAEA, INDC(NDS)-0833, 2021). A site's number counts its element's sites in the structure's order.", "The isomer shift is against InSb, from the density at the nucleus by a straight line that is fitted to the measured shifts of 16 sites. In our tests that line put InSb itself at +0.47 mm/s, and not at zero. How well it ranks similar crystals hasn't been tested.", "Spin–orbit coupling is left out, which can move the gradients at and beside Sb. In our tests it moved some heavy elements' by next to nothing, and Bi's in Bi₂Se₃ by over half.", "Where the asymmetry is near 1, the signs and Vzz's axis say little."], "caution": "Some of these results are doubtful; see the notes after them.", "values": {"sites": {"Sb1": {"isomer_shift_mm_per_s": -1.49, "quadrupole_coupling_mm_per_s": 1.48, "Vzz_1e21_V_per_m2": 3.37, "asymmetry": 0.99}, "Sb2": {"isomer_shift_mm_per_s": 0.58, "quadrupole_coupling_mm_per_s": -10.36, "Vzz_1e21_V_per_m2": 23.6, "asymmetry": 0.73, "Vzz_axis": "along a"}, "Sb3": {"isomer_shift_mm_per_s": 0.58, "quadrupole_coupling_mm_per_s": -8.86, "Vzz_1e21_V_per_m2": 20.2, "asymmetry": 0.8, "Vzz_axis": "at 87° to its shortest bond (to Ni)"}, "Sb4": {"isomer_shift_mm_per_s": -0.99, "quadrupole_coupling_mm_per_s": -8.48, "Vzz_1e21_V_per_m2": 19.3, "asymmetry": 0.97, "Vzz_axis": "at 79° to its shortest bond (to Ni)"}, "Sb5": {"isomer_shift_mm_per_s": -1.07, "quadrupole_coupling_mm_per_s": 17.15, "Vzz_1e21_V_per_m2": -39.1, "asymmetry": 0.04, "Vzz_axis": "along a"}}, "mean_isomer_shift_mm_per_s": -0.58}, "structure": {"cell": {"a": 13.03, "b": 6.251, "c": 12.271}, "sites": [["La", "4c", 0.2009, 0.25, 0], ["La", "4d", 0.1968, 0.7223, 0.25], ["Ni", "8e", 0.4068, 0.5472, 0.6351], ["Sb", "4c", 0.4735, 0.25, 0], ["Sb", "4c", 0.7158, 0.25, 0], ["Sb", "4d", 0.2909, 0.2212, 0.25], ["Sb", "4d", 0.445, 0.5959, 0.25], ["Sb", "8e", 0.0027, 0.5135, 0.6239]], "relaxed_in": "r²SCAN", "starting_structure": "a measured one from the Crystallography Open Database"}, "ground_state": {"method": "r²SCAN", "program": "dft", "energy_above_hull_meV_per_atom": 8, "magnetic_order": "none"}, "notes_on_the_results": {"notes": ["At Sb1, a coarser mesh of k-points changes the quadrupole coupling by 0.13 mm/s.", "At Sb1 the asymmetry is so near 1 that the quadrupole coupling and Vzz have no sign.", "By Löwdin's projections, Sb2's valence shell holds 1.61 s and 3.67 p electrons, of which the p orbital along the axis of Vzz holds 1.08 electrons, and the two across it 1.30 each on average; Sb3's valence shell holds 1.61 s and 3.68 p electrons, of which the p orbital along the axis of Vzz holds 1.09 electrons, and the two across it 1.30 each on average; Sb5's valence shell holds 1.66 s and 3.40 p electrons, of which the p orbital along the axis of Vzz holds 1.39 electrons, and the two across it 1.01 each on average. These counts move charge from anions to cations, so they compare only between sites with like neighbours, and to about 0.03 electron. In our tests such counts followed large changes of a gradient, but not always those of about 10%. In a few test crystals an s electron was worth about −19 mm/s of shift, and a p electron +1."]}, "run_times": {"this_property": ["r²SCAN single point with electric field gradients, 2 runs (40 atoms): 45 s (60 k-points) and 79 s (108 k-points) on 16 vCPUs (AMD EPYC).", "r²SCAN single point (40 atoms, 90 k-points): 2.0 min on 16 vCPUs (AMD EPYC).", "Together these used 65 vCPU-minutes."]}}